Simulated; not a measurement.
{"formula": "PdPt2Zn4", "space_group": "I4/mmm", "property": "orbital make-up of the electronic states", "method": {"name": "r²SCAN, with Löwdin's projections of the states", "program": "our DFT code", "known_error": "In our tests on 61 crystals, our DFT code and VASP agreed within 0.05 eV on a centre and 1 point on a share nine times in ten, but another choice of orbitals often changes a share by 10 to 60% of itself, and typically moves a centre by 0.1 eV, or by 0.3 for an early metal's d and 0.7 for a metal's p."}, "notes": ["Our DFT code projects the states on free atoms' orbitals, made orthogonal by Löwdin's method, and our own script averages over energy, so counts and shares are approximate.", "A shell's centre is the mean energy of the middle 80% of its filled states, over all its element's atoms, and its marks are the means around their 10% and 90% points. Its count includes its share of the bonds, so a formally empty shell has one too.", "In our tests against measurement (in arXiv:1505.05245 and arXiv:2007.11150), r²SCAN put the d states of Zn and Cd 1.6 to 3.2 eV too high.", "Energies are from the Fermi level, and states are counted down to −12 eV, or −17 for Zn 3d. A shell may have gaps between its marks, so its centre is a mean and needn't be a level. Weight in a distant band can pull a mark far out, and the centre too.", "Densities of states are of both spins, and are converged to about 5%, except beside narrow peaks and in dips. Those at the Fermi level are averaged over about 0.1 eV, so beside a steep edge they take in its tail.", "These states are calculated without spin–orbit coupling, which would split Pt 5d."], "caution": "Some of these results are doubtful; see the notes after them.", "structure": {"cell": {"a": 6.17, "c": 5.679}, "sites": [["Pd", "2a", 0, 0, 0], ["Pt", "4c", 0, 0.5, 0], ["Zn", "8f", 0.25, 0.25, 0.25]], "relaxed_in": "r²SCAN", "starting_structure": "a calculated one from the Alexandria database"}, "values": {"filled_shells": {"Pd 4d": {"electrons_per_atom": 9.6, "centre_eV": -3.36, "lower_mark_eV": -5.7, "upper_mark_eV": -2.1}, "Pt 5d": {"electrons_per_atom": 9.3, "centre_eV": -3.8, "lower_mark_eV": -6.4, "upper_mark_eV": -2.1}, "Zn 3d": {"electrons_per_atom": 10.0, "centre_eV": -7.56, "lower_mark_eV": -8.0, "upper_mark_eV": -6.7}}, "states_at_the_fermi_level_per_eV_per_atom": 0.23, "mean_states_per_eV_per_atom_in_ranges_from_the_fermi_level": {"−1.5 to 0 eV": 0.25, "−0.3 to 0 eV": 0.24, "0 to 0.3 eV": 0.24, "0 to 1.5 eV": 0.31}, "shares_at_the_fermi_level_percent": {"Pt 5d": 22, "Pd 4d": 8, "Zn 3d": 1, "the rest": 69}, "states_at_the_fermi_level_per_eV_per_atom_of_its_element": {"Pd 4d": 0.13, "Pt 5d": 0.18, "Zn 3d": 0.005}}, "ground_state": {"method": "r²SCAN", "program": "our DFT code", "energy_above_hull_meV_per_atom": 40, "magnetic_order": "none"}, "notes_on_the_results": {"notes": ["Within 1.5 eV of the Fermi level the density of states, per eV and atom and averaged over about 0.1 eV, is highest (0.40) at +1.35 eV. Within 1.5 eV of the Fermi level it is lowest (0.20) at −0.05 eV.", "The rest of the states lies in shells that aren't named, such as most elements' outer s, or in no orbital, as between the atoms. At the Fermi level it is so large that the named shells are a poor description. Most metals' empty p shells aren't projected on, so their neighbours' counts and shares take in part of that weight."]}, "run_times": {"this_property": ["Our DFT code, r²SCAN single point with density of states (7 atoms, 9×9×9 k-mesh, 16×16×16 k-mesh for the density of states): 13 s on 16 vCPUs (AMD EPYC)."]}}